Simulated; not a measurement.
{"material": "amorphous SiO₂/largely crystalline HfO₂ with an oxide layer of 75% Ta and 25% Ba", "family": "dipole layers between amorphous silica and largely crystalline hafnia", "design": {"dopant": "Ta", "codopant": "Ba", "share": 25}, "added_cations_1e14_per_cm2": {"Ba": 1.81, "Ta": 5.44}, "method": "Learned potentials made this structure. NEP89 quenched the two films, and PET-MAD relaxed them, and then, with every mass set to 25 u, melted the middle of the stack at 5000 K, held it at 3200 K for 4.5 ps, cooled it to 1400 K in 9 ps and then to 100 K, and relaxed it. r²SCAN at 500 eV (PAW, Γ point, dipole correction) then relaxed it for up to 12 steps, towards 0.12 eV/Å. Atoms tagged 0 stayed where the potentials put them, and those tagged 2 moved as one body. The undoped stacks' and crystalline oxides' values were calculated beforehand in the DFT code, with the same PAW files. A threshold shift is the vacuum step of a blank, which is the same stack with a layer of HfO₂, less this stack's.", "check_against_measurements": "This method missed its check: for six elements, differences between mean shifts were 0.32 V off, where 0.25 was allowed and predicting no change gives 0.44. That supports a large change's direction, and not its size. The other quantities are unchecked. No measured shift was compared for Ba.", "limits": "There is no silicon channel, gate metal or fixed charge, and the layer was put at the interface by hand. The potentials have no explicit long-range electrostatics. PET-MAD's energies favour large dipoles more than r²SCAN's do, so it probably exaggerates differences between layers. The slab's free faces can set its gap. The melt's height is fixed by an assumed volume for each oxide, which the added thickness mostly repeats.", "note": "This is one small glass. Its step scatters from glass to glass by 0.6 to 1.2 V, depending on the layer, so only the mean of many is a prediction. A state's shares are as the DFT code divides it among the atoms, and another division would give other shares.", "zero_of_the_shifts": "The blank only adds HfO₂ to HfO₂, which should shift nothing, yet its vacuum step lies 0.26 ± 0.05 V from that of the stack with no layer, for an unknown cause. So the zero of these shifts is unsure by about that much, and those from the blank were mostly more negative than the measured ones.", "threshold_shift_of_all_cells_V": {"mean": -0.51, "standard_error": 0.082, "cells": 127, "mean_from_the_stack_with_no_layer": -0.246}, "r2SCAN": {"vacuum_step_hafnia_less_silica_eV": -0.833, "slab_gap_eV": 4.261, "highest_filled_state_shares": {"Si": 0.04, "O": 0.94, "Hf": 0.0, "Ta": 0.0, "Ba": 0.02}, "lowest_empty_state_shares": {"Si": 0.0, "O": 0.38, "Hf": 0.28, "Ta": 0.34, "Ba": 0.0}, "threshold_shift_V": -1.472, "largest_force_left_eV_per_angstrom": 0.073, "dopants": {"Ba": {"effective_coordination_number": 4.63, "oxygen_bond_angstrom": 2.609, "share_of_its_oxygens_on_Si": 0.5, "share_of_its_oxygens_on_Hf": 0.3}, "Ta": {"effective_coordination_number": 4.87, "oxygen_bond_angstrom": 1.917, "share_of_its_oxygens_on_Si": 0.32, "share_of_its_oxygens_on_Hf": 0.54}}, "Si_O_Si_bridges": 41, "oxygens_on_one_Si": 14, "O_O_bonds": 0}, "structure_from_the_learned_potentials": {"cell_angstrom": [10.5, 10.5, 30.0], "elements": "Si O Si Si Si O O Si O O Si O O O O O Si O Si O O O O Si O Si Si O O O O Si O O O Si Si Si O O O Si Si Si Si O Si O O O O O O Si O O Si O O O O O O O O O Si O O Si O O Hf Hf O O O O Hf O Hf O O O O O O O Hf O O O O Hf Hf O O O Hf Hf O O Hf Hf O O O Hf O O O O O O O Hf Hf O Hf O O O O O O O O Hf O Hf O Hf Hf O O Hf O Hf O Hf O Hf Hf O O O O Ta Ta O O Ba Ta Ba O O Ta Ta O O O O Ta O O O O O O", "tags": "0001010000011000011101010110001101000011101101101010110000110100111010112122212111221112112122221221222122112211222122111122111212112112212211111111111111111111111111111", "positions_angstrom": [[4.517, 4.554, 6.323], [3.075, 4.313, 7.016], [4.161, 9.939, 6.34], [8.908, 7.086, 12.205], [8.043, 7.101, 6.406], [4.519, 0.736, 10.271], [4.951, 3.144, 5.666], [3.866, 0.668, 8.821], [1.1, 3.578, 8.683], [8.564, 9.489, 8.771], [5.426, 1.963, 6.683], [7.221, 9.748, 10.952], [1.526, 8.592, 15.17], [9.339, 2.092, 8.411], [1.422, 2.11, 6.576], [8.844, 5.83, 5.809], [1.598, 0.598, 7.156], [3.676, 4.023, 13.24], [3.948, 1.353, 11.649], [8.898, 7.581, 10.648], [9.036, 8.365, 6.468], [3.375, 5.247, 10.856], [6.899, 2.22, 7.249], [9.876, 2.88, 17.302], [2.257, 0.732, 8.635], [4.432, 6.516, 10.985], [8.561, 9.162, 10.374], [7.51, 6.721, 7.903], [4.508, 1.939, 8.037], [8.569, 0.456, 6.514], [1.524, 9.037, 12.222], [0.011, 9.535, 12.545], [5.689, 4.797, 7.43], [2.596, 6.119, 16.357], [2.621, 10.382, 6.12], [6.006, 6.187, 8.202], [9.541, 4.578, 6.524], [8.461, 1.982, 7.03], [3.7, 8.006, 11.078], [5.53, 6.282, 9.774], [9.815, 10.0, 11.119], [9.264, 9.726, 7.304], [2.815, 4.086, 11.85], [3.129, 8.937, 12.333], [1.624, 3.633, 7.13], [3.502, 0.051, 12.458], [9.429, 0.084, 17.21], [5.227, 0.574, 5.868], [9.503, 5.581, 12.297], [0.638, 4.596, 6.265], [1.274, 4.39, 12.133], [5.017, 7.252, 7.481], [10.492, 1.364, 17.33], [5.052, 3.222, 13.607], [9.304, 4.631, 8.158], [4.519, 5.859, 5.332], [5.155, 7.275, 5.855], [0.322, 10.137, 7.349], [4.976, 6.509, 15.343], [5.188, 2.127, 12.381], [6.736, 7.377, 5.471], [5.051, 6.309, 12.448], [4.384, 8.617, 5.433], [4.37, 9.854, 7.979], [7.394, 7.056, 12.726], [9.723, 3.533, 10.618], [10.187, 4.141, 12.112], [8.979, 3.137, 6.008], [3.733, 8.328, 13.694], [10.008, 3.449, 9.043], [2.887, 2.531, 11.29], [10.422, 9.35, 17.367], [3.69, 2.857, 23.148], [2.077, 6.42, 20.572], [8.933, 1.446, 22.663], [3.692, 1.484, 24.622], [1.943, 3.975, 22.846], [3.668, 0.028, 20.73], [0.191, 2.86, 23.143], [7.236, 2.665, 20.728], [5.444, 1.007, 20.579], [9.74, 8.19, 13.058], [5.439, 1.446, 22.662], [3.688, 6.744, 24.593], [9.108, 2.91, 15.858], [0.067, 0.071, 20.499], [9.103, 2.91, 18.767], [1.945, 9.231, 22.834], [5.462, 6.319, 20.604], [5.333, 4.748, 19.234], [7.191, 4.305, 24.667], [0.368, 5.544, 19.778], [3.687, 4.302, 24.668], [0.194, 8.115, 23.114], [5.439, 5.453, 24.232], [8.939, 3.972, 22.851], [5.492, 9.959, 19.117], [3.696, 9.541, 24.652], [8.943, 0.19, 24.24], [0.39, 8.995, 19.29], [5.438, 3.972, 22.856], [0.193, 4.305, 24.661], [7.193, 8.111, 23.118], [4.608, 5.794, 17.38], [0.19, 6.744, 24.586], [5.436, 6.7, 22.64], [3.679, 2.542, 21.111], [9.102, 6.382, 20.456], [5.448, 9.229, 22.837], [1.943, 6.704, 22.636], [4.992, 2.256, 19.058], [3.673, 7.828, 20.912], [7.188, 1.487, 24.624], [0.195, 9.542, 24.652], [0.192, 1.486, 24.613], [8.984, 1.479, 20.443], [3.695, 8.112, 23.116], [7.188, 6.745, 24.595], [7.267, 3.982, 18.98], [3.658, 5.14, 21.015], [2.791, 5.326, 18.783], [6.914, 2.591, 17.454], [8.935, 6.701, 22.637], [7.197, 9.542, 24.658], [9.063, 8.022, 19.364], [4.964, 7.234, 18.803], [0.171, 2.504, 21.072], [1.942, 5.453, 24.225], [0.353, 7.746, 21.057], [7.188, 2.858, 23.149], [2.159, 2.565, 19.081], [7.294, 9.132, 19.325], [8.94, 5.452, 24.227], [1.882, 7.649, 18.895], [6.942, 7.87, 20.896], [5.446, 0.19, 24.241], [1.946, 1.448, 22.661], [1.027, 5.755, 17.68], [8.943, 9.23, 22.835], [1.946, 0.19, 24.238], [2.043, 10.237, 18.919], [1.874, 1.194, 20.515], [3.702, 9.032, 19.134], [7.337, 0.122, 20.77], [4.942, 2.499, 15.009], [10.019, 6.695, 16.809], [7.307, 5.345, 20.685], [6.247, 6.123, 13.928], [9.086, 1.588, 14.393], [8.571, 5.504, 18.572], [4.011, 3.782, 17.298], [2.084, 0.398, 16.164], [3.066, 7.766, 15.442], [7.478, 1.586, 11.017], [7.541, 1.439, 13.577], [8.543, 0.181, 18.585], [3.626, 3.659, 19.523], [5.17, 2.294, 16.92], [6.57, 5.322, 17.194], [7.355, 8.185, 17.43], [9.742, 3.015, 13.149], [4.396, 0.688, 16.992], [8.124, 6.593, 16.938], [8.719, 0.243, 15.791], [7.758, 6.347, 15.107], [3.656, 8.662, 16.945], [10.382, 0.3, 13.583], [0.555, 3.95, 17.194], [6.315, 4.25, 13.644]]}, "structure_after_r2SCAN": {"cell_angstrom": [10.5, 10.5, 30.0], "elements": "Si O Si Si Si O O Si O O Si O O O O O Si O Si O O O O Si O Si Si O O O O Si O O O Si Si Si O O O Si Si Si Si O Si O O O O O O Si O O Si O O O O O O O O O Si O O Si O O Hf Hf O O O O Hf O Hf O O O O O O O Hf O O O O Hf Hf O O O Hf Hf O O Hf Hf O O O Hf O O O O O O O Hf Hf O Hf O O O O O O O O Hf O Hf O Hf Hf O O Hf O Hf O Hf O Hf Hf O O O O Ta Ta O O Ba Ta Ba O O Ta Ta O O O O Ta O O O O O O", "tags": "0001010000011000011101010110001101000011101101101010110000110100111010112122212111221112112122221221222122112211222122111122111212112112212211111111111111111111111111111", "positions_angstrom": [[4.517, 4.554, 6.323], [3.075, 4.313, 7.016], [4.161, 9.939, 6.34], [8.881, 7.005, 12.235], [8.043, 7.101, 6.406], [4.489, 0.671, 10.273], [4.951, 3.144, 5.666], [3.866, 0.668, 8.821], [1.1, 3.578, 8.683], [8.564, 9.489, 8.771], [5.426, 1.963, 6.683], [7.288, 9.828, 10.977], [1.621, 7.952, 15.201], [9.339, 2.092, 8.411], [1.422, 2.11, 6.576], [8.844, 5.83, 5.809], [1.598, 0.598, 7.156], [3.688, 3.822, 13.336], [3.927, 1.119, 11.709], [8.742, 7.53, 10.693], [9.036, 8.365, 6.468], [3.422, 4.953, 10.92], [6.899, 2.22, 7.249], [10.097, 2.3, 17.36], [2.257, 0.732, 8.635], [4.47, 6.241, 11.005], [8.565, 9.141, 10.38], [7.51, 6.721, 7.903], [4.508, 1.939, 8.037], [8.569, 0.456, 6.514], [1.615, 8.793, 12.205], [0.121, 9.348, 12.485], [5.689, 4.797, 7.43], [2.804, 5.528, 16.301], [2.621, 10.382, 6.12], [6.006, 6.187, 8.202], [9.541, 4.578, 6.524], [8.461, 1.982, 7.03], [3.732, 7.711, 11.101], [5.528, 6.12, 9.753], [9.928, 9.825, 11.074], [9.264, 9.726, 7.304], [2.794, 3.861, 11.961], [3.211, 8.647, 12.359], [1.624, 3.633, 7.13], [3.608, -0.249, 12.462], [9.546, -0.492, 17.123], [5.227, 0.574, 5.868], [9.422, 5.46, 12.281], [0.638, 4.596, 6.265], [1.261, 4.265, 12.236], [5.017, 7.252, 7.481], [10.632, 0.76, 17.32], [5.093, 3.017, 13.617], [9.304, 4.631, 8.158], [4.519, 5.859, 5.332], [5.155, 7.275, 5.855], [0.322, 10.137, 7.349], [5.143, 6.071, 15.311], [5.162, 1.889, 12.43], [6.736, 7.377, 5.471], [5.214, 6.019, 12.392], [4.384, 8.617, 5.433], [4.37, 9.854, 7.979], [7.443, 7.078, 12.95], [9.745, 3.489, 10.62], [10.16, 4.025, 12.158], [8.979, 3.137, 6.008], [3.804, 7.998, 13.708], [10.008, 3.449, 9.043], [2.798, 2.278, 11.477], [10.517, 8.752, 17.278], [3.847, 2.1, 23.088], [2.208, 5.705, 20.515], [9.09, 0.689, 22.602], [3.849, 0.728, 24.562], [2.099, 3.218, 22.785], [3.82, -0.71, 20.681], [0.348, 2.103, 23.083], [7.353, 1.919, 20.669], [5.587, 0.297, 20.5], [9.83, 8.04, 13.029], [5.595, 0.689, 22.602], [3.844, 5.988, 24.533], [9.296, 2.483, 15.942], [0.192, -0.644, 20.405], [9.298, 2.289, 18.801], [2.102, 8.475, 22.774], [5.616, 5.587, 20.548], [5.5, 4.042, 19.183], [7.347, 3.548, 24.606], [0.479, 4.904, 19.672], [3.844, 3.546, 24.608], [0.35, 7.358, 23.054], [5.595, 4.696, 24.171], [9.096, 3.215, 22.791], [5.616, 9.27, 19.018], [3.853, 8.784, 24.592], [9.1, -0.567, 24.179], [0.518, 8.309, 19.179], [5.595, 3.216, 22.796], [0.349, 3.548, 24.6], [7.35, 7.354, 23.058], [4.739, 5.108, 17.325], [0.346, 5.988, 24.526], [5.593, 5.943, 22.58], [3.877, 1.799, 21.036], [9.21, 5.73, 20.39], [5.604, 8.472, 22.776], [2.099, 5.948, 22.575], [5.102, 1.519, 18.94], [3.814, 7.08, 20.856], [7.344, 0.73, 24.563], [0.351, 8.786, 24.592], [0.349, 0.729, 24.553], [9.133, 0.751, 20.4], [3.851, 7.355, 23.055], [7.344, 5.988, 24.534], [7.425, 3.268, 18.987], [3.792, 4.392, 20.958], [2.942, 4.664, 18.745], [7.119, 1.921, 17.431], [9.091, 5.944, 22.576], [7.354, 8.785, 24.597], [9.201, 7.366, 19.276], [5.102, 6.532, 18.74], [0.331, 1.761, 21.02], [2.099, 4.696, 24.164], [0.499, 7.052, 20.982], [7.344, 2.102, 23.089], [2.278, 1.873, 19.06], [7.425, 8.444, 19.22], [9.097, 4.696, 24.166], [2.018, 6.966, 18.817], [7.115, 7.124, 20.79], [5.602, -0.566, 24.18], [2.103, 0.692, 22.6], [1.216, 5.15, 17.61], [9.099, 8.473, 22.774], [2.102, -0.566, 24.178], [2.19, 9.557, 18.864], [2.019, 0.478, 20.464], [3.841, 8.326, 19.114], [7.481, -0.618, 20.697], [5.119, 2.35, 15.038], [10.145, 5.986, 16.768], [7.463, 4.604, 20.688], [6.395, 5.812, 13.896], [9.201, 1.279, 14.407], [8.623, 4.853, 18.533], [4.105, 3.11, 17.316], [2.239, -0.186, 16.177], [3.214, 7.229, 15.425], [7.521, 1.67, 11.178], [7.623, 1.147, 13.665], [8.631, -0.459, 18.484], [3.761, 2.961, 19.454], [5.379, 1.707, 16.85], [6.664, 4.635, 17.062], [7.496, 7.483, 17.317], [9.68, 2.843, 13.126], [4.707, 0.084, 16.598], [8.243, 5.877, 16.853], [8.899, -0.201, 15.691], [7.957, 5.633, 15.001], [3.752, 8.135, 16.932], [10.556, 0.113, 13.527], [0.83, 3.3, 17.228], [6.405, 3.952, 13.43]]}, "run_times": ["melt and quench of 2 cells with the learned potential PET-MAD, 64 runs (169 atoms): 2,035 to 5,130 s each on 4 vCPUs (AMD EPYC, Intel Xeon).", "r²SCAN relaxation, 128 runs (169 atoms): 124 to 1,449 s each on 16 vCPUs (AMD EPYC, Intel Xeon).", "HSE06 single point, 4 runs (169 atoms): 440 to 736 s each on 16 vCPUs (AMD EPYC, Intel Xeon)."]}